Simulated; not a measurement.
{"material": "amorphous Hf₇₆Zr₁₇Y₇ oxynitride with 47% N", "family": "amorphous high-κ oxides", "design": {"base": "Hf", "second": "Zr", "second_percent": 17, "third": "Y", "third_percent": 7, "fourth": null, "fourth_percent": 0, "nitrogen": 47}, "nominal_atomic_percent": {"Hf": 29.33, "N": 28.86, "O": 32.55, "Y": 2.7, "Zr": 6.56}, "method": "One cell of this glass, which learned potentials quenched from the melt and DFT then relaxed. One cell's values scatter about the glass's. Springs kept the hot anions from pairing. So fast a quench leaves more disorder than a real glass has, and the composition may really crystallise or unmix. VASP then calculated the cells in r²SCAN+rVV10 at one k-point, without spin. A learned potential proposes how the ions follow a strain or a field, and directions in which it slides are pinned. That can leave one cell's modulus a fifth too high. The moduli are Voigt's averages, an upper bound. Neighbours are counted within 1.32 times the cation's usual distance to its three nearest anions, and their means are over the cations. The mean bond length averages each kind of bond's median. The formation energy is from the elements' crystals and molecules, with no correction. The electrons' responses are plain r²SCAN's. The spectrum is of independent electrons on a finer mesh, with the empty bands raised by HSE06's shift. Tauc's line is fitted where α is 30,000 to 200,000 per cm, and no gap is given where it ends well below the cells' lowest transitions. The index is at 633 nm, from ε∞ in a finite field, with that spectrum's dispersion.", "check_against_measurements": {"summary": "Against measurements on dense films and bulk glasses of oxides and oxynitrides, this method's mean error, and its root-mean-square error in a change, were: density 1% low and 5% (45 cases); Young's modulus 18% low and 21% (29 cases); index 1% high and 3% (34 cases); dielectric constant κ 3% low and 37% (76 cases); Tauc gap 13% low and 23% (31 cases, and 1 with no value). Over amorphous materials of all sorts, they were 1% high and 2% for 50 bond lengths, and 1% high and 13% for 53 coordination numbers. No formation energy or thermal conductivity was compared.", "properties": {"density": {"bar": "met", "least_change_taken_as_resolved": "12%"}, "Young's modulus": {"bar": "missed, with an error in a change of 21% (23% among films), against a bar of 11% and 64% for predicting no change", "least_change_taken_as_resolved": "26%"}, "refractive index": {"bar": "missed, with an error in a change of 4.1% among films, against a bar of 3.5% and 19% for predicting no change", "least_change_taken_as_resolved": "7%"}, "dielectric constant κ": {"bar": "missed, with an error in a change of 37% (45% among films), against a bar of 15% and 90% for predicting no change", "least_change_taken_as_resolved": "57%"}, "Tauc gap": {"bar": "missed, with an error in a change of 23%, against a bar of 9% and 39% for predicting no change", "least_change_taken_as_resolved": "26%"}, "mean bond length": {"bar": "missed, with an error in a change of 2.7% among films, against a bar of 2% and 22% for predicting no change", "least_change_taken_as_resolved": "4%"}, "mean coordination number": {"bar": "missed, with an error in a change of 13% (15% among films), against a bar of 10% and 69% for predicting no change", "least_change_taken_as_resolved": "17%"}}}, "atoms_in_the_cell": {"Hf": 30, "N": 29, "O": 33, "Y": 3, "Zr": 6}, "density_g_per_cm3": 9.006, "youngs_modulus_gpa": 165.678, "mean_coordination": 5.949, "mean_bond_length_angstrom": 2.158, "formation_energy_ev_per_atom": -2.778, "static_dielectric_constant": 24.596, "refractive_index": 2.466, "tauc_gap_ev": 3.057, "bulk_modulus_gpa": 146.937, "shear_modulus_gpa": 63.136, "electronic_dielectric_constant": 5.699, "hse06_gap_between_levels_at_gamma_ev": 3.19, "failures": [], "structure_from_the_learned_potential": {"cubic_cell_side_angstrom": 10.937, "positions_angstrom": {"Hf": [[10.758, 2.671, 3.135], [5.167, 9.315, 4.594], [10.107, 8.946, 4.374], [1.934, 10.121, 10.728], [6.708, 6.942, 9.956], [1.304, 7.461, 1.404], [6.489, 1.605, 6.991], [2.633, 4.205, 2.637], [2.124, 8.206, 4.856], [7.718, 1.66, 1.035], [8.809, 3.729, 5.402], [8.693, 6.398, 7.211], [2.753, 2.707, 5.472], [10.256, 10.578, 1.129], [7.947, 8.478, 1.47], [7.284, 6.98, 4.462], [3.31, 10.463, 7.822], [4.667, 7.456, 7.016], [5.462, 1.404, 4.035], [8.43, 5.234, 1.621], [9.697, 8.258, 9.733], [5.354, 4.295, 0.51], [6.583, 9.841, 9.526], [8.369, 0.842, 4.102], [7.95, 9.419, 6.677], [0.527, 4.428, 0.185], [1.632, 2.276, 8.448], [7.99, 3.632, 9.351], [5.741, 4.299, 5.114], [5.407, 10.272, 1.629]], "N": [[6.336, 8.156, 5.965], [9.033, 7.744, 5.625], [4.891, 2.854, 6.646], [7.077, 2.574, 4.873], [1.376, 3.003, 1.576], [5.966, 3.197, 9.632], [9.243, 10.505, 5.43], [6.168, 8.714, 0.341], [4.118, 3.075, 3.892], [6.326, 0.083, 5.521], [8.626, 10.033, 10.807], [6.737, 0.695, 2.588], [9.471, 4.331, 3.421], [3.203, 8.111, 0.991], [9.858, 2.04, 4.922], [4.267, 10.773, 3.392], [2.314, 1.039, 6.802], [7.82, 8.239, 8.54], [5.177, 8.192, 8.823], [6.297, 8.601, 2.993], [3.898, 7.671, 4.017], [1.426, 1.612, 4.252], [9.454, 4.378, 0.132], [8.562, 7.081, 0.143], [0.721, 7.862, 3.403], [2.477, 9.046, 9.065], [7.492, 5.341, 5.721], [0.241, 8.761, 0.253], [9.434, 1.377, 2.174]], "O": [[0.856, 9.724, 5.34], [2.298, 3.802, 7.156], [1.549, 6.187, 10.498], [7.521, 5.496, 8.685], [2.639, 0.767, 9.451], [0.245, 0.479, 10.351], [10.124, 5.035, 6.411], [3.896, 5.334, 1.571], [10.765, 1.548, 7.709], [3.727, 0.011, 0.601], [1.447, 6.745, 5.91], [8.624, 6.98, 2.884], [6.457, 5.971, 1.054], [1.637, 4.273, 4.389], [4.906, 5.512, 6.514], [3.188, 6.244, 8.141], [7.663, 0.09, 8.07], [4.32, 2.615, 1.061], [3.64, 9.122, 6.268], [7.094, 3.536, 1.406], [9.205, 9.665, 2.704], [8.576, 1.866, 10.126], [3.282, 3.181, 9.474], [1.005, 5.536, 2.058], [0.595, 3.832, 9.211], [6.196, 0.537, 10.921], [8.083, 2.884, 7.483], [10.028, 9.663, 8.185], [5.111, 0.301, 8.465], [10.239, 6.732, 8.502], [4.94, 5.668, 9.913], [1.241, 10.625, 1.784], [5.85, 5.724, 3.634]], "Y": [[1.057, 5.64, 7.821], [2.652, 1.106, 2.389], [0.078, 5.825, 4.276]], "Zr": [[4.769, 7.154, 2.266], [4.461, 1.599, 10.223], [9.619, 0.459, 8.989], [3.381, 7.384, 9.903], [0.326, 0.71, 5.789], [4.381, 4.302, 8.177]]}}, "structure_relaxed_by_dft": {"cubic_cell_side_angstrom": 10.941, "positions_angstrom": {"Hf": [[10.733, 2.672, 3.106], [5.171, 9.318, 4.604], [10.103, 8.934, 4.366], [1.935, 10.146, 10.716], [6.705, 6.941, 9.96], [1.312, 7.488, 1.421], [6.505, 1.61, 6.961], [2.639, 4.204, 2.645], [2.126, 8.211, 4.866], [7.708, 1.662, 1.02], [8.818, 3.707, 5.443], [8.697, 6.408, 7.22], [2.744, 2.73, 5.477], [10.265, 10.606, 1.124], [7.965, 8.493, 1.467], [7.283, 6.975, 4.465], [3.313, 10.474, 7.812], [4.661, 7.451, 7.03], [5.463, 1.392, 4.019], [8.429, 5.232, 1.643], [9.72, 8.262, 9.729], [5.36, 4.299, 0.532], [6.579, 9.851, 9.506], [8.372, 0.81, 4.084], [7.943, 9.433, 6.665], [0.53, 4.446, 0.195], [1.63, 2.274, 8.457], [8.005, 3.635, 9.354], [5.751, 4.303, 5.118], [5.393, 10.272, 1.606]], "N": [[6.333, 8.148, 5.968], [9.023, 7.745, 5.628], [4.88, 2.847, 6.682], [7.068, 2.566, 4.908], [1.378, 3.003, 1.58], [5.982, 3.208, 9.653], [9.251, 10.496, 5.427], [6.2, 8.736, 0.333], [4.11, 3.065, 3.894], [6.348, 0.06, 5.512], [8.65, 10.059, 10.806], [6.729, 0.69, 2.566], [9.471, 4.341, 3.428], [3.214, 8.125, 0.986], [9.846, 2.023, 4.894], [4.27, 10.78, 3.386], [2.317, 1.051, 6.804], [7.815, 8.248, 8.536], [5.184, 8.178, 8.831], [6.287, 8.588, 3.001], [3.897, 7.666, 4.019], [1.416, 1.622, 4.253], [9.455, 4.385, 0.146], [8.572, 7.1, 0.14], [0.716, 7.853, 3.415], [2.478, 9.049, 9.061], [7.501, 5.333, 5.724], [0.249, 8.778, 0.246], [9.425, 1.391, 2.151]], "O": [[0.844, 9.723, 5.33], [2.287, 3.801, 7.175], [1.544, 6.208, 10.513], [7.539, 5.503, 8.705], [2.643, 0.761, 9.434], [0.248, 0.497, 10.344], [10.129, 5.028, 6.429], [3.902, 5.331, 1.588], [10.769, 1.555, 7.703], [3.722, 0.021, 0.592], [1.448, 6.748, 5.921], [8.638, 7.006, 2.898], [6.476, 5.973, 1.043], [1.653, 4.281, 4.407], [4.949, 5.508, 6.548], [3.183, 6.231, 8.143], [7.658, 0.1, 8.062], [4.332, 2.606, 1.06], [3.643, 9.125, 6.264], [7.104, 3.542, 1.415], [9.21, 9.704, 2.711], [8.585, 1.873, 10.126], [3.279, 3.178, 9.49], [1.028, 5.544, 2.064], [0.589, 3.829, 9.235], [6.197, 0.527, 10.912], [8.106, 2.886, 7.488], [10.024, 9.674, 8.172], [5.11, 0.283, 8.469], [10.247, 6.737, 8.506], [4.942, 5.678, 9.938], [1.252, 10.616, 1.772], [5.855, 5.71, 3.634]], "Y": [[1.049, 5.63, 7.819], [2.644, 1.103, 2.403], [0.079, 5.815, 4.294]], "Zr": [[4.765, 7.152, 2.274], [4.463, 1.598, 10.218], [9.618, 0.466, 8.986], [3.35, 7.378, 9.902], [0.316, 0.701, 5.791], [4.376, 4.302, 8.188]]}}, "run_times": ["melt and quench on the learned potential PET-MAD-S 1.6, 6 runs (96 to 101 atoms): 3,582 to 5,004 s each on 4 vCPUs (AMD EPYC, Intel Xeon).", "r²SCAN+rVV10 relaxation in VASP, 6 runs (96 to 101 atoms): 315 to 634 s each on 16 vCPUs (AMD EPYC, Intel Xeon).", "r²SCAN response to a field in VASP, 4 runs (96 to 101 atoms): 1,114 to 1,553 s each on 16 vCPUs (AMD EPYC, Intel Xeon).", "r²SCAN+rVV10 force constants in VASP, 4 runs (96 to 101 atoms): 500 to 1,083 s each on 16 vCPUs (AMD EPYC, Intel Xeon).", "r²SCAN+rVV10 elastic constants in VASP, 6 runs (96 to 101 atoms): 912 to 1,495 s each on 16 vCPUs (AMD EPYC, Intel Xeon).", "HSE06 levels in VASP, 4 runs (96 to 101 atoms): 205 to 268 s each on 16 vCPUs (AMD EPYC, Intel Xeon).", "r²SCAN optical spectrum in VASP, 4 runs (96 to 101 atoms): 515 to 850 s each on 16 vCPUs (AMD EPYC, Intel Xeon)."]}